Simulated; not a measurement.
{"formula": "La6As3PS2", "space_group": "C2/m", "property": "electric field gradients and quadrupole couplings", "method": {"name": "r²SCAN+rVV10", "program": "dft", "known_error": "In our tests on 74 crystals, 83 quadrupole couplings of various elements lay typically 10% from the measured ones, and within 25% four times in five, though small ones can be far off."}, "notes": ["The gradients are for atoms at rest. Vzz is the tensor's principal value of largest size. A coupling is the size of eQVzz/h, for the isotope's tabulated quadrupole moment Q (Stone, IAEA, INDC(NDS)-0833, 2021). A site's number counts its element's sites in the structure's order."], "caution": "Some of these results are doubtful; see the notes after them.", "structure": {"cell": {"a": 18.639, "b": 4.286, "c": 8.552, "beta": 103.04}, "sites": [["La", "4i", 0.1647, 0, 0.5821], ["La", "4i", 0.1662, 0, 0.0828], ["La", "4i", 0.4997, 0, 0.2546], ["As", "2a", 0, 0, 0], ["As", "4i", 0.3324, 0, 0.6682], ["P", "2c", 0, 0, 0.5], ["S", "4i", 0.3323, 0, 0.165]], "relaxed_in": "r²SCAN+rVV10", "starting_structure": "a calculated one from the Alexandria database"}, "values": {"sites": {"La1": {"Vzz_1e21_V_per_m2": -5.73, "asymmetry": 0.1, "isotope": "139La", "quadrupole_coupling_size_MHz": 28.5, "highest_NQR_line_MHz": 6.11}, "La2": {"Vzz_1e21_V_per_m2": 0.91, "asymmetry": 0.23, "isotope": "139La", "quadrupole_coupling_size_MHz": 4.53, "highest_NQR_line_MHz": 0.965}, "La3": {"Vzz_1e21_V_per_m2": 5.56, "asymmetry": 0.03, "isotope": "139La", "quadrupole_coupling_size_MHz": 27.7, "highest_NQR_line_MHz": 5.94}, "As1": {"Vzz_1e21_V_per_m2": -1.35, "asymmetry": 0.52, "Vzz_axis": "at 26° to its shortest bond (to La)", "isotope": "75As", "quadrupole_coupling_size_MHz": 10.2, "highest_NQR_line_MHz": 5.32}, "As2": {"Vzz_1e21_V_per_m2": 0.91, "asymmetry": 0.7, "Vzz_axis": "at 59° to its shortest bond (to La)", "isotope": "75As", "quadrupole_coupling_size_MHz": 6.81, "highest_NQR_line_MHz": 3.68}, "P": {"Vzz_1e21_V_per_m2": 0.46, "asymmetry": 0.82}, "S": {"Vzz_1e21_V_per_m2": -0.63, "asymmetry": 0.55, "isotope": "33S", "quadrupole_coupling_size_MHz": 1.06, "highest_NQR_line_MHz": 0.557}}}, "ground_state": {"method": "r²SCAN+rVV10", "program": "dft", "energy_above_hull_meV_per_atom": 7, "magnetic_order": "none"}, "notes_on_the_results": {"notes": ["At As2, a coarser mesh of k-points changes the gradient by 15%.", "By Löwdin's projections, As1's p orbital along the axis of Vzz holds 1.32 electrons, and the two across it 1.32 each on average; As2's p orbital along the axis of Vzz holds 1.32 electrons, and the two across it 1.31 each on average. These counts move charge from anions to cations, so they compare only between sites with like neighbours, and to about 0.03 electron. In our tests an imbalance of under 0.2 electron followed the gradient poorly.", "At La1, La2, La3, P and S, a coarser mesh of k-points may change the gradient by up to a quarter, or by 0.04 × 10²¹ V/m² where it is small.", "Where the asymmetry is near 1, Vzz's sign and axis say little."]}, "run_times": {"this_property": ["r²SCAN+rVV10 single point with electric field gradients, 2 runs (12 atoms): 17 s (288 k-points) and 32 s (648 k-points) on 16 vCPUs (AMD EPYC).", "r²SCAN+rVV10 single point (12 atoms, 288 k-points): 26 s on 16 vCPUs (AMD EPYC).", "Together these used 20 vCPU-minutes."]}}